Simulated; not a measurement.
{"formula": "CeIn3", "space_group": "Pm-3m", "property": "relaxed structure and ground state", "method": {"name": "r²SCAN+rVV10", "program": "dft", "in_general": "The crystal is relaxed with density functional theory in a plane-wave PAW code, using r²SCAN+rVV10, with spin. That is r²SCAN, a meta-GGA functional, with the nonlocal rVV10 term for dispersion forces. DFT starts from a learned potential's guess (PET-MAD or PET-OMat) where that lies near the starting structure, and from the starting structure too where the guess goes far. A few collinear magnetic orders are tried wherever a moment survives, and the relaxation keeps the starting symmetry unless such an order lowers it. All this is at 0 K, for perfectly ordered crystals, without zero-point energy, spin–orbit coupling or a Hubbard U."}, "notes": ["r²SCAN leaves the 4f electron of trivalent Ce at the Fermi level, which can make an insulator a metal. A partly filled 4f shell has several states in r²SCAN, and a calculation can end in one that is up to 0.1 eV per atom above the lowest."], "caution": "Some of these results are doubtful; see the notes after them.", "values": {"volume_Å3_per_atom": 25.4, "density_g_per_cm3": 7.92, "formation_energy_eV_per_atom": -0.536, "cohesive_energy_eV_per_atom": 3.61, "band_gap_eV": 0.0, "magnetic_order": "antiferromagnetic", "net_spin_moment_μB_per_formula_unit": 0.0, "largest_atomic_spin_moment_μB": 0.93}, "structure": {"cell": {"a": 4.666}, "sites": [["Ce", "1a", 0, 0, 0], ["In", "3c", 0, 0.5, 0.5]], "relaxed_in": "r²SCAN+rVV10", "starting_structure": "a measured one from the Crystallography Open Database", "before_relaxation": {"space_group": "Pm-3m", "cell": {"a": 4.691}, "sites": [["Ce", "1a", 0, 0, 0], ["In", "3c", 0, 0.5, 0.5]]}}, "measured": ["Measured at an unlisted temperature: a = 4.691 Å (Moshopoulou et al., Acta Crystallographica B, 2006; COD 2100455). The relaxed volume is 1.6% smaller."], "notes_on_the_results": {"notes": ["Relaxed CeIn₃: space group Pm-3m, 4 atoms in the primitive cell, 25.40 Å³ per atom, 7.92 g/cm³", "Neighbours: Ce has 12 In at 3.30 Å [cuboctahedron]. In has 4 Ce at 3.30 Å and 8 In at 3.30 Å [cuboctahedron].", "Formation energy: −0.536 eV per atom, from fcc Ce (space group Fm-3m) and fcc In (space group Fm-3m).", "Magnetism: antiferromagnetic, with no net moment. Spins are opposed in 2/3 of the Ce–Ce pairs at 4.67 Å and in 2/3 at 6.60 Å. The spins form alternating (110) layers, 3.3 Å apart. The moments within atomic spheres, whose radii are about 0.4 of each atom's shortest bond and so grow with it, are Ce ±0.93 μB.", "This is the lowest state found from five collinear starts. On the structure to which parallel spins first relaxed, rougher runs with fewer k-points give the states these energies in meV per Ce, by the share of Ce–Ce pairs that are opposed: this order (2/3 at 4.66 Å), −43; 1/3 at 4.66 Å, −32; all at 4.66 Å, −0.6; parallel, 0. With each relaxed and with the full k-points, this state lies 9.6 meV per Ce below parallel spins. The list leaves out the state without moments, which lies at +96.", "Parallel spins gain 29 meV per Ce by a distortion that changes the crystal's symmetry, to which an opposed order led, and the comparison allows for that. Much of that gain may come from another filling of the f orbitals, and not from the atoms' moves.", "This order strains the crystal by up to 0.3%, which is averaged out in the structure above.", "The list is from before parallel spins gained 29 meV per Ce, so its differences hold much of that gain, and aren't couplings of the spins.", "Band gap (r²SCAN+rVV10): none, so it is a metal. The density of states at the Fermi level, averaged over about 0.1 eV, is 1.39 per eV per atom."]}, "run_times": {"this_calculation": ["r²SCAN+rVV10 single point, 8 runs: from 5 s (4 atoms, 500 k-points, light settings) to 44 s (8 atoms, 250 k-points, spin-polarised, light settings) on 4 vCPUs, summing to 2.5 min.", "r²SCAN+rVV10 single point, 2 runs (8 atoms, 432 k-points, spin-polarised): 31 to 39 s each on 16 vCPUs.", "r²SCAN+rVV10 relaxation (4 atoms, 500 k-points, spin-polarised, 5 steps): 36 s on 4 vCPUs (AMD EPYC).", "r²SCAN+rVV10 relaxation, 2 runs (spin-polarised, 4 steps): 24 s (4 atoms, 2,000 k-points) and 44 s (8 atoms, 432 k-points) on 16 vCPUs.", "r²SCAN+rVV10 single point with band energies (8 atoms, 432 k-points, bands at 128 k-points, spin-polarised): 23 s on 16 vCPUs (AMD EPYC).", "Together these used 55 vCPU-minutes."]}}